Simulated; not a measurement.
{"material": "amorphous SiO₂/largely crystalline HfO₂ with an oxide layer of Ce, at 3.6×10¹⁴ cations/cm²", "family": "thinner and thicker dipole layers between amorphous silica and largely crystalline hafnia", "design": {"dopant": "Ce", "codopant": null, "share": 50, "cations": 4}, "added_cations_1e14_per_cm2": {"Ce": 3.63}, "method": "Learned potentials made this structure. NEP89 quenched the two films, and PET-MAD relaxed them, and then, with every mass set to 25 u, melted the middle of the stack at 5000 K, held it at 3200 K for 4.5 ps, cooled it to 1400 K in 9 ps and then to 100 K, and relaxed it. r²SCAN at 500 eV (PAW, Γ point, dipole correction) then relaxed it for up to 12 steps, towards 0.12 eV/Å. Atoms tagged 0 stayed where the potentials put them, and those tagged 2 moved as one body. The undoped stacks' and crystalline oxides' values were calculated beforehand in the DFT code, with the same PAW files. A threshold shift is the vacuum step of a blank, which is the same stack with a layer of HfO₂, less this stack's. The blank's layer has as many cations as this one. What HSE06 adds to the blank is taken from a blank with eight. No cell was tested for whether bonds still join the silica to the hafnia.", "check_against_measurements": "At this dose the method failed its check. With La, Al and Y, mean shifts from the blank were 0.165 V off, where predicting no shift gives 0.166, though the three came out in the measured order. From the stack with no layer, which wasn't the check's zero, they were 0.05 V off. The measured values were interpolated or scaled from other doses, and the other elements and quantities are unchecked at this one. No measured shift was compared for Ce.", "limits": "There is no silicon channel, gate metal or fixed charge, and the layer was put at the interface by hand. The potentials have no explicit long-range electrostatics. PET-MAD's energies favour large dipoles more than r²SCAN's do, so it probably exaggerates differences between layers. The slab's free faces can set its gap. The melt's height is fixed by an assumed volume for each oxide, which the added thickness mostly repeats.", "note": "This is one small glass. Its step scatters from glass to glass by 0.6 to 1.2 V, depending on the layer, so only the mean of many is a prediction. A state's shares are as the DFT code divides it among the atoms, and another division would give other shares.", "zero_of_the_shifts": "The blank only adds HfO₂ to HfO₂, which should shift nothing, yet its vacuum step lies 0.21 ± 0.05 V from that of the stack with no layer, for an unknown cause. So the zero of these shifts is unsure by about that much, and those from the blank were mostly more negative than the measured ones.", "threshold_shift_of_all_cells_V": {"mean": -0.343, "standard_error": 0.061, "cells": 125, "mean_from_the_stack_with_no_layer": -0.133}, "r2SCAN": {"vacuum_step_hafnia_less_silica_eV": -1.009, "slab_gap_eV": 1.672, "highest_filled_state_shares": {"Si": 0.0, "O": 0.95, "Hf": 0.04, "Ce": 0.0}, "lowest_empty_state_shares": {"Si": 0.0, "O": 0.04, "Hf": 0.0, "Ce": 0.95}, "threshold_shift_V": -0.25, "largest_force_left_eV_per_angstrom": 0.389, "dopants": {"Ce": {"effective_coordination_number": 4.03, "oxygen_bond_angstrom": 2.163, "share_of_its_oxygens_on_Si": 0.56, "share_of_its_oxygens_on_Hf": 0.44}}, "Si_O_Si_bridges": 43, "oxygens_on_one_Si": 10, "O_O_bonds": 0}, "structure_from_the_learned_potentials": {"cell_angstrom": [10.5, 10.5, 28.0], "elements": "Si O Si O O O O O O Si O O O O Si Si O Si O Si O O O O Si O Si Si O O Si O O Si Si Si O O O Si O Si O O O Si Si Si Si O O O O O O O O O O O Si Si O O Si O O Si O O O O O O O Hf Hf O O Hf O O O Hf O O Hf O Hf O O Hf O Hf O O Hf Hf O O Hf O O Hf O O O O Hf Hf Hf O O O O O Hf O Hf O O O O O O O O Hf Hf O O O Hf Hf Hf O O O O O O Hf Hf O O Ce O Ce O O O O O O Ce Ce", "tags": "000101000011010100011110011110011111011001010010000110010001110111100011112121111121212121212111112212112121222211122122222112111221221212221222111111111111", "positions_angstrom": [[9.522, 5.212, 6.404], [1.116, 10.161, 7.614], [8.882, 2.516, 6.397], [1.607, 9.491, 10.797], [2.77, 6.05, 5.571], [1.97, 2.494, 12.314], [8.828, 3.955, 5.62], [6.67, 3.954, 8.97], [2.35, 8.626, 5.689], [1.227, 9.735, 6.024], [10.141, 9.231, 12.585], [8.53, 3.063, 12.231], [7.623, 1.512, 6.13], [4.077, 8.393, 10.0], [9.323, 7.994, 6.343], [3.345, 4.4, 9.168], [2.025, 3.406, 5.309], [4.542, 7.228, 8.854], [2.175, 1.933, 7.359], [3.19, 9.766, 10.498], [8.56, 1.379, 10.223], [0.227, 1.25, 9.169], [2.973, 4.982, 12.378], [5.944, 7.46, 8.036], [6.15, 8.318, 6.656], [3.853, 10.175, 11.891], [7.536, 6.934, 11.388], [9.574, 7.898, 9.452], [2.98, 0.456, 9.371], [8.635, 5.38, 7.771], [1.447, 2.0, 5.902], [7.718, 8.278, 12.315], [6.307, 2.163, 10.96], [6.78, 4.351, 15.369], [9.241, 4.434, 11.676], [1.826, 4.0, 11.753], [1.71, 0.561, 5.181], [4.307, 3.147, 9.502], [7.871, 0.489, 12.537], [3.375, 7.465, 6.139], [9.518, 6.581, 5.561], [7.805, 1.805, 11.533], [7.717, 8.217, 6.236], [4.157, 5.802, 9.554], [3.365, 7.484, 7.765], [2.111, 4.739, 6.285], [0.791, 8.394, 11.685], [8.258, 4.146, 8.746], [6.875, 0.624, 7.296], [3.033, 4.495, 7.58], [9.944, 7.774, 7.849], [6.941, 3.036, 14.485], [0.296, 4.513, 12.071], [5.924, 9.937, 6.748], [8.842, 2.826, 7.995], [9.558, 9.469, 9.843], [4.935, 7.755, 5.684], [0.576, 4.932, 6.783], [10.242, 9.147, 5.655], [0.148, 7.36, 10.567], [9.298, 0.414, 9.21], [5.822, 2.644, 9.458], [5.98, 1.523, 8.288], [8.161, 7.229, 9.897], [8.573, 9.487, 12.98], [9.111, 4.345, 10.07], [6.615, 6.52, 17.197], [1.67, 0.915, 8.512], [10.326, 1.927, 6.025], [8.086, 10.448, 8.141], [2.047, 4.174, 10.103], [8.1, 9.504, 14.537], [5.375, 5.158, 15.356], [6.817, 3.902, 16.995], [1.499, 4.656, 22.814], [1.498, 10.387, 17.244], [8.504, 6.101, 21.284], [10.32, 6.42, 17.186], [5.026, 8.879, 18.87], [10.286, 7.816, 18.66], [8.038, 5.398, 15.358], [1.506, 1.121, 19.038], [6.747, 2.265, 20.808], [10.261, 2.511, 18.652], [1.492, 2.212, 22.751], [5.099, 7.514, 13.902], [3.248, 3.508, 22.39], [1.502, 6.375, 19.172], [6.749, 3.515, 22.395], [1.494, 3.652, 19.006], [5.002, 9.906, 22.811], [3.253, 2.494, 18.654], [10.246, 7.508, 20.793], [3.227, 7.801, 18.667], [8.438, 1.098, 19.129], [10.218, 9.18, 17.082], [8.584, 10.325, 17.528], [4.912, 10.293, 17.396], [6.752, 10.235, 20.997], [8.505, 9.913, 22.808], [6.75, 2.47, 18.623], [3.252, 4.979, 20.999], [1.92, 7.681, 12.573], [6.77, 7.769, 18.751], [10.248, 10.234, 20.987], [5.036, 3.62, 18.788], [3.247, 2.258, 20.803], [8.485, 6.36, 19.084], [5.002, 0.849, 21.288], [10.252, 8.762, 22.377], [1.5, 0.846, 21.276], [10.241, 2.262, 20.797], [3.349, 1.15, 17.184], [3.184, 6.408, 17.191], [5.292, 9.881, 15.364], [8.5, 2.22, 22.76], [5.002, 6.097, 21.287], [10.323, 3.947, 17.112], [3.253, 8.76, 22.381], [6.762, 7.513, 20.802], [3.255, 7.506, 20.798], [3.254, 10.231, 20.99], [4.996, 4.658, 22.819], [8.486, 3.621, 18.825], [1.49, 8.909, 18.857], [1.501, 7.465, 22.746], [5.083, 1.099, 19.109], [1.499, 5.099, 17.593], [8.664, 5.15, 17.399], [8.512, 7.469, 22.759], [6.751, 4.985, 21.005], [3.228, 9.155, 17.118], [8.5, 0.853, 21.282], [1.501, 6.092, 21.28], [4.836, 5.15, 17.401], [4.995, 2.215, 22.764], [1.684, 0.197, 15.18], [5.007, 7.466, 22.757], [8.501, 4.663, 22.815], [10.251, 4.979, 20.994], [4.974, 6.35, 19.143], [6.757, 8.763, 22.387], [10.247, 3.509, 22.386], [1.503, 9.906, 22.801], [3.151, 3.928, 17.127], [6.328, 0.998, 14.557], [10.17, 1.161, 17.175], [2.665, 0.799, 13.521], [6.926, 9.048, 17.103], [4.47, 1.675, 14.066], [8.541, 8.919, 19.006], [6.785, 1.122, 17.001], [8.395, 5.745, 12.125], [5.974, 6.608, 11.316], [3.958, 6.838, 12.258], [6.601, 7.718, 15.21]]}, "structure_after_r2SCAN": {"cell_angstrom": [10.5, 10.5, 28.0], "elements": "Si O Si O O O O O O Si O O O O Si Si O Si O Si O O O O Si O Si Si O O Si O O Si Si Si O O O Si O Si O O O Si Si Si Si O O O O O O O O O O O Si Si O O Si O O Si O O O O O O O Hf Hf O O Hf O O O Hf O O Hf O Hf O O Hf O Hf O O Hf Hf O O Hf O O Hf O O O O Hf Hf Hf O O O O O Hf O Hf O O O O O O O O Hf Hf O O O Hf Hf Hf O O O O O O Hf Hf O O Ce O Ce O O O O O O Ce Ce", "tags": "000101000011010100011110011110011111011001010010000110010001110111100011112121111121212121212111112212112121222211122122222112111221221212221222111111111111", "positions_angstrom": [[9.522, 5.212, 6.404], [1.116, 10.161, 7.614], [8.882, 2.516, 6.397], [1.772, 9.426, 10.978], [2.77, 6.05, 5.571], [1.927, 2.273, 12.021], [8.828, 3.955, 5.62], [6.67, 3.954, 8.97], [2.35, 8.626, 5.689], [1.227, 9.735, 6.024], [10.191, 9.166, 12.579], [8.578, 3.007, 12.185], [7.623, 1.512, 6.13], [4.149, 8.402, 9.981], [9.323, 7.994, 6.343], [3.367, 4.409, 9.158], [2.025, 3.406, 5.309], [4.542, 7.228, 8.854], [2.175, 1.933, 7.359], [3.296, 9.764, 10.493], [8.55, 1.462, 10.069], [0.243, 1.269, 9.167], [2.952, 4.692, 12.449], [5.944, 7.46, 8.036], [6.15, 8.318, 6.656], [4.057, 10.37, 11.748], [7.596, 6.956, 11.551], [9.577, 7.928, 9.47], [2.962, 0.398, 9.342], [8.635, 5.38, 7.771], [1.447, 2.0, 5.902], [7.748, 8.297, 12.556], [6.326, 2.166, 10.958], [6.588, 5.007, 14.86], [9.274, 4.409, 11.672], [1.807, 3.831, 11.664], [1.71, 0.561, 5.181], [4.304, 3.141, 9.513], [7.953, 0.465, 12.361], [3.375, 7.465, 6.139], [9.518, 6.581, 5.561], [7.859, 1.792, 11.414], [7.717, 8.217, 6.236], [4.214, 5.788, 9.552], [3.365, 7.484, 7.765], [2.111, 4.739, 6.285], [0.864, 8.305, 11.721], [8.258, 4.146, 8.746], [6.875, 0.624, 7.296], [3.033, 4.495, 7.58], [9.944, 7.774, 7.849], [6.977, 3.725, 14.043], [0.324, 4.405, 12.061], [5.924, 9.937, 6.748], [8.842, 2.826, 7.995], [9.602, 9.507, 9.839], [4.935, 7.755, 5.684], [0.576, 4.932, 6.783], [10.242, 9.147, 5.655], [0.201, 7.382, 10.515], [9.322, 0.424, 9.161], [5.82, 2.644, 9.453], [5.98, 1.523, 8.288], [8.159, 7.336, 10.047], [8.681, 9.585, 13.011], [9.096, 4.368, 10.073], [5.951, 7.213, 16.548], [1.67, 0.915, 8.512], [10.326, 1.927, 6.025], [8.086, 10.448, 8.141], [2.045, 4.216, 10.062], [8.198, 9.878, 14.542], [5.117, 5.637, 14.649], [6.543, 4.541, 16.484], [1.288, 4.991, 22.265], [1.315, 10.715, 16.751], [8.293, 6.436, 20.735], [10.162, 6.776, 16.669], [4.794, 9.296, 18.447], [10.105, 8.172, 18.135], [7.765, 6.134, 14.984], [1.309, 1.478, 18.502], [6.536, 2.601, 20.259], [10.073, 2.834, 18.1], [1.282, 2.548, 22.203], [4.562, 8.166, 13.695], [3.037, 3.844, 21.842], [1.304, 6.719, 18.638], [6.538, 3.85, 21.846], [1.3, 4.005, 18.458], [4.791, 10.242, 22.262], [3.054, 2.873, 18.109], [10.035, 7.843, 20.244], [3.039, 8.159, 18.15], [8.253, 1.442, 18.549], [10.09, 9.524, 16.59], [8.43, 10.659, 16.906], [4.713, 10.71, 16.925], [6.541, 10.57, 20.449], [8.294, 10.248, 22.26], [6.56, 2.904, 18.112], [3.041, 5.314, 20.45], [1.874, 7.401, 12.581], [6.501, 8.198, 18.22], [10.038, 10.57, 20.438], [4.826, 4.008, 18.248], [3.036, 2.593, 20.254], [8.193, 6.714, 18.452], [4.791, 1.185, 20.74], [10.041, 9.097, 21.828], [1.289, 1.182, 20.727], [10.03, 2.597, 20.248], [3.142, 1.552, 16.598], [2.934, 6.79, 16.646], [5.044, 10.531, 14.8], [8.289, 2.555, 22.211], [4.791, 6.433, 20.738], [10.152, 4.277, 16.549], [3.043, 9.096, 21.832], [6.551, 7.849, 20.253], [3.045, 7.842, 20.249], [3.043, 10.566, 20.441], [4.785, 4.994, 22.27], [8.298, 3.979, 18.244], [1.317, 9.262, 18.352], [1.291, 7.8, 22.198], [4.869, 1.496, 18.556], [1.312, 5.451, 17.05], [8.552, 5.513, 16.858], [8.301, 7.805, 22.21], [6.54, 5.321, 20.456], [3.092, 9.536, 16.62], [8.289, 1.189, 20.733], [1.29, 6.428, 20.731], [4.587, 5.561, 16.877], [4.784, 2.551, 22.216], [1.502, 0.37, 14.713], [4.796, 7.801, 22.208], [8.29, 4.999, 22.267], [10.04, 5.315, 20.446], [4.754, 6.694, 18.615], [6.546, 9.098, 21.838], [10.037, 3.845, 21.838], [1.292, 10.242, 22.253], [2.968, 4.3, 16.569], [6.294, 1.702, 14.152], [10.004, 1.512, 16.601], [2.951, 0.883, 13.42], [6.591, 9.613, 16.648], [4.522, 2.409, 13.686], [8.331, 9.251, 18.378], [6.63, 1.685, 16.442], [8.531, 5.759, 12.168], [6.044, 6.584, 11.662], [3.92, 6.521, 12.529], [6.26, 8.348, 14.726]]}, "run_times": ["melt and quench of 2 cells with the learned potential PET-MAD, 64 runs (156 atoms): 2,606 to 5,207 s each on 4 vCPUs (AMD EPYC, Intel Xeon).", "r²SCAN relaxation, 128 runs (156 atoms): 310 to 4,120 s each on 16 vCPUs (AMD EPYC, Intel Xeon).", "HSE06 single point, 4 runs (156 atoms): 414 to 1,351 s each on 16 vCPUs (AMD EPYC)."]}